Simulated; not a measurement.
{"formula": "NH4AgMoSe4", "space_group": "P1", "property": "orbital make-up of the electronic states", "method": {"name": "r²SCAN+rVV10, with Löwdin's projections of the states", "program": "our DFT code", "known_error": "In our tests on 61 crystals, our DFT code and VASP agreed within 0.05 eV on a centre and 1 point on a share nine times in ten, but another choice of orbitals often changes a share by 10 to 60% of itself, and typically moves a centre by 0.1 eV, or by 0.3 for an early metal's d and 0.7 for a metal's p."}, "notes": ["Our DFT code projects the states on free atoms' orbitals, made orthogonal by Löwdin's method, and our own script averages over energy, so counts and shares are approximate.", "A shell's centre is the mean energy of the middle 80% of its filled states, over all its element's atoms, and its marks are the means around their 10% and 90% points. Its count includes its share of the bonds, so a formally empty shell has one too.", "What a shell has below the lowest energy that is counted, as in the 2s bands of N, O and F, is left out, so its count can be short.", "Energies are from the valence-band top, and states are counted down to −12 eV. A shell may have gaps between its marks, so its centre is a mean and needn't be a level. Weight in a distant band can pull a mark far out, and the centre too.", "The shares of the highest filled and the lowest empty state are means over any states that are degenerate with them. Those within 0.3 eV can differ, since a flatter band nearby can outweigh that state.", "The rest of the states lies in shells that aren't named, such as most elements' outer s, or in no orbital, as between the atoms. Most metals' empty p shells aren't projected on, so their neighbours' counts and shares take in part of that weight.", "These states are calculated without spin–orbit coupling, which would split Se 4p.", "The remaining notes are on the crystal's structure and ground state.", "r²SCAN+rVV10 puts Cu's and Ag's filled d levels too high, so such a compound's gap is typically 0.6 to 1.1 eV too narrow, and can close."], "values": {"filled_shells": {"Ag 4d": {"electrons_per_atom": 9.7, "centre_eV": -4.16, "lower_mark_eV": -5.0, "upper_mark_eV": -2.2}, "Mo 4d": {"electrons_per_atom": 4.7, "centre_eV": -3.09, "lower_mark_eV": -4.6, "upper_mark_eV": -2.0}, "N 2p": {"electrons_per_atom": 4.2, "centre_eV": -9.69, "lower_mark_eV": -9.8, "upper_mark_eV": -9.6}, "H 1s": {"electrons_per_atom": 0.4, "centre_eV": -9.69, "lower_mark_eV": -9.8, "upper_mark_eV": -8.5}, "Se 4p": {"electrons_per_atom": 4.5, "centre_eV": -2.42, "lower_mark_eV": -4.5, "upper_mark_eV": -0.6}}, "shares_within_0.3_eV_of_the_valence_band_top_percent": {"Se 4p": 87, "Ag 4d": 10, "Mo 4d": 1, "the rest": 2}, "shares_within_0.3_eV_of_the_conduction_band_bottom_percent": {"Mo 4d": 54, "Se 4p": 36, "Ag 4d": 3, "H 1s": 2, "the rest": 5}, "shares_of_the_highest_filled_state_percent": {"Se 4p": 90, "Ag 4d": 8, "Mo 4d": 1, "the rest": 1}, "shares_of_the_lowest_empty_state_percent": {"Mo 4d": 52, "Se 4p": 36, "H 1s": 6, "Ag 4d": 1, "the rest": 6}}, "structure": {"cell": {"a": 5.89, "b": 6.455, "c": 6.544, "alpha": 76.78, "beta": 63.09, "gamma": 63.06}, "sites": [["Ag", "1a", 0, 0, 0], ["Mo", "1a", 0.4996, 0.9991, 0.0013], ["N", "1a", 0.7535, 0.5023, 0.4976], ["H", "1a", 0.6268, 0.4133, 0.5708], ["H", "1a", 0.6568, 0.6599, 0.5752], ["H", "1a", 0.7959, 0.533, 0.3243], ["H", "1a", 0.9361, 0.404, 0.5176], ["Se", "1a", 0.1677, 0.9087, 0.3296], ["Se", "1a", 0.4112, 0.0886, 0.6672], ["Se", "1a", 0.5058, 0.3296, 0.0822], ["Se", "1a", 0.9186, 0.6669, 0.9203]], "relaxed_in": "r²SCAN+rVV10", "starting_structure": "a calculated one from the Open Quantum Materials Database"}, "ground_state": {"method": "r²SCAN+rVV10", "program": "our DFT code", "energy_above_hull_meV_per_atom": 43, "magnetic_order": "none"}, "run_times": {"this_property": ["Our DFT code, r²SCAN+rVV10 single point with density of states (11 atoms, 150 k-points, 1,200-point k-mesh for the density of states): 88 s on 16 vCPUs (Intel Xeon)."]}}